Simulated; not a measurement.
{"formula": "RbCuPaS3", "space_group": "Cmcm", "property": "band gap", "method": {"name": "HSE06, without phonons or spin–orbit coupling", "program": "dft", "known_error": "We have no test on such magnets, and in our tests on four magnetic dioxides of actinides HSE06 missed the measured gap by 0.3 eV on average."}, "notes": ["Whether the gap is direct is judged in the zone of the magnetic cell, which is twice as large as the crystal's primitive cell and folds its bands.", "Spin–orbit coupling, which is left out, splits a partly filled f shell, and may change this gap markedly.", "The remaining notes are on the crystal's structure and ground state.", "Few compounds of Pa have been made, so a missing competing phase is likelier than usual.", "A partly filled 5f shell has several states in r²SCAN, and a calculation can end in one that is up to 0.1 eV per atom above the lowest, with another gap and another ranking of the magnetic orders.", "r²SCAN puts the filled 5f levels of protactinium too high and the empty ones too low, so the real gap may be much wider than r²SCAN's.", "r²SCAN+rVV10 can choose the wrong magnetic order, or give one to a crystal that really has none."], "caution": "The crystal's structure or ground state is in some doubt; see the notes after the results.", "structure": {"cell": {"a": 4.025, "b": 14.291, "c": 10.408}, "sites": [["Rb", "4c", 0, 0.2587, 0.25], ["Cu", "4c", 0, 0.5348, 0.25], ["Pa", "4a", 0, 0, 0], ["S", "4c", 0, 0.9427, 0.25], ["S", "8f", 0, 0.3778, 0.5634]], "relaxed_in": "r²SCAN+rVV10", "starting_structure": "a calculated one from the Open Quantum Materials Database"}, "values": {"band_gap_eV": 2.03, "gap_type": "indirect, but nearly direct", "least_direct_gap_eV": 2.05, "band_gap_with_spin_orbit_eV": null}, "ground_state": {"method": "r²SCAN+rVV10", "program": "dft", "energy_above_hull_meV_per_atom": 0, "band_gap_eV": 0.7, "band_gap_with_spin_orbit_eV": 0.56, "magnetic_order": "antiferromagnetic"}, "notes_on_the_results": {"notes": ["HSE06 with spin–orbit coupling isn't set up here for magnets. The change that the coupling makes in r²SCAN+rVV10 would leave a gap of 1.89 eV, but what it does to this partly filled shell there needn't hold in HSE06.", "The remaining notes are on the crystal's structure and ground state.", "The ground state's moments on protactinium are the spins alone, without the orbital moments that spin–orbit coupling brings. The real moments on protactinium, and their order, may be quite different, or they may vanish."]}, "run_times": {"this_property": ["HSE06 single point with band energies, with its SCF unconverged (24 atoms, 12 k-points, bands at 9 k-points, spin-polarised): 1.9 min on 32 vCPUs (Intel Xeon).", "HSE06 single point with band energies, 2 runs (24 atoms, 12 k-points, bands at 9 k-points, spin-polarised): 12 to 22 min each on 32 vCPUs (Intel Xeon).", "PBEsol+U single point, 2 runs (24 atoms, 6 k-points, spin-polarised): 28 s to 7.8 min each on 4 vCPUs (Intel Xeon).", "PBEsol+U search for the lowest filling of the orbitals (24 atoms, 6 k-points, spin-polarised, light settings): 4.3 min on 4 vCPUs (Intel Xeon).", "Together these used 20 vCPU-hours."]}}